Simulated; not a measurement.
{"formula": "Rb5PSe4Cl2", "space_group": "Amm2", "property": "spin–orbit splittings at the band edges", "method": {"name": "r²SCAN with spin–orbit coupling", "program": "dft", "known_error": "In our tests on 11 semiconductors with no atom heavier than tellurium, r²SCAN's split-off energies were typically 5% under the measured ones (in Carrier and Wei, arXiv:cond-mat/0403409), while its gaps are usually too narrow, and its spin splittings have had only one test against measurement (Sakano et al., arXiv:1205.3005)."}, "notes": ["The bands, and so the gap, were made self-consistent with spin–orbit coupling, with no atom moved.", "Coordinates of k are in the reciprocal axes of the conventional cell.", "The remaining notes are on the crystal's structure and ground state.", "The gap in r²SCAN+rVV10 is typically 20 to 30% too narrow, by our tests."], "structure": {"cell": {"a": 9.996, "b": 10.907, "c": 7.903}, "sites": [["Rb", "2a", 0, 0, 0], ["Rb", "8f", 0.2537, 0.1905, 0.4979], ["P", "2b", 0.5, 0, 0.0292], ["Se", "4c", 0.3192, 0, 0.8659], ["Se", "4e", 0.5, 0.1626, 0.1942], ["Cl", "4d", 0, 0.242, 0.2476]], "relaxed_in": "r²SCAN+rVV10", "starting_structure": "a calculated one from the Alexandria database"}, "values": {"r²SCAN_gap_without_the_coupling_eV": 2.21, "r²SCAN_gap_with_the_coupling_eV": 2.19, "valence_top_at": "near k = (0.33, 1, 0)", "conduction_bottom_at": "zone-boundary point k = (0, 1, 0)", "valence_split_off_energy_eV": 0.19, "valence_spin_splitting_meV": 6, "conduction_spin_splitting_meV": 0, "conduction_spin_splitting_coefficient_α_eV_Å": "under 0.05"}, "ground_state": {"method": "r²SCAN+rVV10", "program": "dft", "energy_above_hull_meV_per_atom": 73, "magnetic_order": "none"}, "notes_on_the_results": {"notes": ["Without the coupling, the valence edge at the zone-boundary point k = (0, 1, 0) has three levels within 258 meV. With it, the second pair of levels there lies 213 meV lower than the first, and the third 364 meV lower. That fits one threefold level which the crystal field has split, with a split-off energy of 190 meV, though the levels' orbitals weren't examined.", "Without the coupling, the conduction edge isn't a threefold level that lies clear of the other bands, so it gets no split-off energy.", "Spins at the valence edge: the band's two branches lie 5.7 meV apart. The edge lies 0.105 Å⁻¹ from the zone-boundary point k = (0.5, 1, 0), where time reversal makes them meet, and 3.2 meV higher than the band there. Near that point they part by 2αk, with α of 0.07 eV Å along [0 1 0], under 0.05 along [1 0 0], and next to nothing at right angles to both. But the edge lies in a direction in which they part far less, so it has been moved by something else, and no linear coefficient describes it.", "Spins at the conduction edge: the band's two branches lie within 1 meV of each other. Near the zone-boundary point k = (0, 1, 0) they have no splitting that is linear in k, or one with a coefficient under 0.05 eV Å. The fit gives about 0.038, which is too small to be resolved here."]}, "run_times": {"this_property": ["r²SCAN single point, 2 runs (12 atoms): 10 s (32 k-points) and 53 s (96 k-points) on 4 vCPUs (Intel Xeon).", "r²SCAN single point with band energies (12 atoms, 32 k-points, bands at 54 k-points): 13 s on 16 vCPUs (Intel Xeon).", "r²SCAN single point with band energies (12 atoms, 32 k-points, bands at 4 k-points): 10 s on 4 vCPUs (Intel Xeon).", "r²SCAN+SOC single point with band energies (12 atoms, 32 k-points, with a search for the band edges over many further k-points): 83 s on 16 vCPUs (Intel Xeon).", "Together these used 30 vCPU-minutes."]}}